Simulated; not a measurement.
{"material": "amorphous SiO₂/largely crystalline HfO₂ with an oxide layer of 75% Sc and 25% Ta", "family": "dipole layers between amorphous silica and largely crystalline hafnia", "design": {"dopant": "Ta", "codopant": "Sc", "share": 75}, "added_cations_1e14_per_cm2": {"Sc": 5.44, "Ta": 1.81}, "method": "Learned potentials made this structure. NEP89 quenched the two films, and PET-MAD relaxed them, and then, with every mass set to 25 u, melted the middle of the stack at 5000 K, held it at 3200 K for 4.5 ps, cooled it to 1400 K in 9 ps and then to 100 K, and relaxed it. r²SCAN at 500 eV (PAW, Γ point, dipole correction) then relaxed it for up to 12 steps, towards 0.12 eV/Å. Atoms tagged 0 stayed where the potentials put them, and those tagged 2 moved as one body. The undoped stacks' and crystalline oxides' values were calculated beforehand in the DFT code, with the same PAW files. A threshold shift is the vacuum step of a blank, which is the same stack with a layer of HfO₂, less this stack's.", "check_against_measurements": "This method missed its check: for six elements, differences between mean shifts were 0.32 V off, where 0.25 was allowed and predicting no change gives 0.44. That supports a large change's direction, and not its size. The other quantities are unchecked. Measured with Sc alone, in other stacks: −0.05 V for a whole film of its oxide, with fixed charge taken out (Adachi et al., ECS Transactions 11(4), 157, 2007).", "limits": "There is no silicon channel, gate metal or fixed charge, and the layer was put at the interface by hand. The potentials have no explicit long-range electrostatics. PET-MAD's energies favour large dipoles more than r²SCAN's do, so it probably exaggerates differences between layers. The slab's free faces can set its gap. The melt's height is fixed by an assumed volume for each oxide, which the added thickness mostly repeats.", "note": "This is one small glass. Its step scatters from glass to glass by 0.6 to 1.2 V, depending on the layer, so only the mean of many is a prediction. A state's shares are as the DFT code divides it among the atoms, and another division would give other shares.", "zero_of_the_shifts": "The blank only adds HfO₂ to HfO₂, which should shift nothing, yet its vacuum step lies 0.26 ± 0.05 V from that of the stack with no layer, for an unknown cause. So the zero of these shifts is unsure by about that much, and those from the blank were mostly more negative than the measured ones. This layer's mean shift is negative from the blank and positive from the stack with no layer, so the calculation doesn't show which way it moves a threshold.", "threshold_shift_of_all_cells_V": {"mean": -0.131, "standard_error": 0.081, "cells": 126, "mean_from_the_stack_with_no_layer": 0.129}, "r2SCAN": {"vacuum_step_hafnia_less_silica_eV": -0.105, "slab_gap_eV": 1.381, "highest_filled_state_shares": {"O": 0.95, "Si": 0.0, "Hf": 0.05, "Ta": 0.0, "Sc": 0.0}, "lowest_empty_state_shares": {"O": 0.41, "Si": 0.59, "Hf": 0.0, "Ta": 0.0, "Sc": 0.0}, "threshold_shift_V": -1.572, "largest_force_left_eV_per_angstrom": 0.064, "dopants": {"Sc": {"effective_coordination_number": 4.87, "oxygen_bond_angstrom": 2.074, "share_of_its_oxygens_on_Si": 0.4, "share_of_its_oxygens_on_Hf": 0.56}, "Ta": {"effective_coordination_number": 5.22, "oxygen_bond_angstrom": 1.96, "share_of_its_oxygens_on_Si": 0.0, "share_of_its_oxygens_on_Hf": 0.82}}, "Si_O_Si_bridges": 42, "oxygens_on_one_Si": 11, "O_O_bonds": 0}, "structure_from_the_learned_potentials": {"cell_angstrom": [10.5, 10.5, 29.0], "elements": "O O O O Si O O Si Si Si O O Si O O O O Si Si O O O O O Si Si O Si O O O O O Si Si Si O Si Si Si Si O O O O O O Si O O O O O O O O O O Si Si Si O O Si O O Si O O O Si O O O Hf O O Hf O O O Hf O O Hf O Hf Hf O O O O Hf Hf Hf O O O Hf Hf O O O O O O O Hf Hf Hf Hf O O Hf Hf O O O O Hf O O Hf Hf O Hf O Hf O O O Hf O O O O O O Hf O O O O O O O Ta O Sc Sc O O Sc O Sc O O O O Sc O O O O Ta Sc", "tags": "0100101111100111011011101001101010000000011100100110101000010000011011102121121212222122211211122112222222111111122211111211211212121212222212111111111111111111111111", "positions_angstrom": [[6.782, 2.084, 7.533], [9.426, 8.893, 10.489], [2.41, 1.189, 8.33], [6.141, 0.869, 5.293], [1.244, 6.721, 12.093], [6.708, 7.78, 6.561], [5.293, 7.32, 12.395], [10.432, 9.561, 11.613], [10.168, 5.263, 9.845], [6.408, 8.443, 12.07], [0.945, 5.787, 13.4], [4.824, 8.987, 5.414], [7.979, 6.825, 6.98], [5.224, 2.075, 12.017], [2.82, 7.095, 12.069], [0.92, 5.909, 10.701], [10.348, 5.186, 8.215], [2.328, 0.229, 9.799], [8.474, 7.692, 9.937], [9.706, 1.882, 7.935], [1.109, 0.036, 10.907], [7.432, 8.486, 13.313], [8.941, 6.203, 10.368], [5.014, 4.557, 7.73], [5.151, 0.721, 11.116], [10.426, 5.354, 6.599], [1.465, 5.712, 6.148], [9.455, 2.54, 11.143], [2.345, 9.23, 9.197], [2.702, 5.34, 8.425], [9.872, 3.734, 10.138], [10.083, 3.88, 6.043], [0.076, 2.561, 12.284], [9.359, 0.531, 8.77], [7.016, 2.098, 5.92], [4.957, 0.007, 6.021], [5.346, 5.989, 5.471], [6.513, 0.741, 8.39], [1.21, 9.049, 8.053], [5.143, 7.518, 6.081], [9.977, 2.309, 6.389], [5.73, 9.93, 11.857], [9.659, 10.387, 12.766], [7.995, 2.791, 11.718], [9.336, 6.486, 6.104], [7.905, 10.429, 8.408], [3.613, 0.586, 10.667], [2.366, 6.455, 7.298], [0.948, 1.643, 6.054], [5.045, 4.657, 16.756], [6.037, 1.118, 9.844], [7.331, 5.355, 7.169], [0.54, 8.187, 12.261], [8.602, 1.874, 5.58], [4.374, 4.24, 10.42], [1.222, 7.476, 7.844], [6.362, 3.542, 5.52], [3.753, 7.246, 6.944], [2.174, 0.802, 6.734], [3.907, 7.335, 13.262], [5.979, 4.816, 6.45], [10.334, 9.829, 8.329], [5.356, 10.391, 7.619], [4.13, 4.898, 9.046], [1.809, 9.721, 6.706], [3.738, 6.044, 14.287], [4.399, 3.532, 12.03], [3.577, 0.885, 5.914], [9.384, 1.128, 10.266], [5.481, 4.418, 12.796], [9.481, 0.524, 14.302], [8.545, 7.534, 8.299], [7.666, 5.572, 21.88], [9.384, 6.959, 20.116], [2.414, 6.692, 22.177], [9.58, 9.499, 19.915], [0.23, 4.936, 16.29], [9.416, 1.44, 22.178], [0.655, 9.743, 17.712], [7.664, 8.099, 21.688], [0.185, 7.138, 17.968], [4.164, 4.108, 23.277], [4.156, 2.851, 21.694], [5.914, 8.064, 23.64], [2.414, 1.443, 22.178], [5.706, 4.31, 19.455], [5.916, 6.69, 22.172], [4.163, 9.357, 23.275], [2.417, 5.258, 23.707], [9.654, 4.257, 19.106], [2.492, 1.61, 20.062], [0.661, 8.098, 21.691], [7.787, 8.187, 19.593], [2.376, 0.498, 18.171], [3.985, 3.157, 19.672], [5.917, 5.256, 23.701], [0.662, 2.849, 21.696], [6.145, 9.534, 16.161], [7.586, 8.35, 15.292], [5.915, 1.441, 22.177], [9.415, 2.813, 23.649], [2.412, 8.065, 23.646], [5.914, 0.005, 23.703], [2.415, 0.007, 23.704], [4.164, 0.326, 21.885], [7.664, 2.848, 21.693], [9.294, 9.697, 15.286], [1.78, 5.582, 15.18], [7.611, 2.974, 19.433], [6.175, 0.055, 17.95], [9.548, 0.379, 18.495], [7.542, 6.754, 18.074], [0.649, 1.725, 18.179], [0.664, 9.354, 23.276], [7.665, 9.353, 23.274], [9.415, 0.003, 23.705], [2.445, 7.058, 20.065], [5.988, 1.761, 19.899], [5.884, 6.857, 20.0], [0.717, 3.142, 19.623], [7.535, 4.246, 17.68], [7.665, 0.324, 21.887], [4.124, 8.291, 19.533], [9.391, 5.646, 17.541], [9.414, 8.062, 23.643], [0.734, 8.168, 19.603], [3.01, 0.837, 16.002], [7.666, 4.107, 23.273], [2.364, 4.245, 19.664], [9.414, 5.256, 23.703], [9.049, 7.139, 15.941], [0.665, 4.105, 23.28], [5.593, 1.776, 17.052], [5.914, 2.816, 23.645], [8.012, 9.525, 17.972], [0.665, 0.322, 21.885], [0.667, 5.571, 21.887], [2.413, 2.815, 23.65], [9.417, 6.69, 22.174], [4.156, 8.101, 21.691], [9.326, 1.778, 20.055], [4.164, 5.574, 21.886], [6.057, 7.003, 15.518], [5.986, 9.368, 19.614], [3.908, 8.641, 14.189], [7.946, 1.604, 17.899], [5.905, 5.721, 18.153], [8.136, 1.485, 14.527], [5.589, 5.155, 14.802], [6.951, 2.852, 13.299], [4.151, 9.773, 17.854], [7.368, 4.183, 14.783], [4.437, 8.358, 16.065], [3.364, 2.412, 17.93], [7.169, 2.734, 16.166], [2.918, 3.25, 12.456], [2.564, 3.612, 15.257], [4.526, 7.098, 17.859], [7.027, 7.995, 10.612], [1.386, 2.587, 13.638], [2.376, 9.498, 19.581], [5.322, 2.652, 14.783], [0.355, 1.271, 14.685], [1.912, 7.444, 15.837], [3.918, 2.421, 16.057], [0.2, 8.329, 16.272]]}, "structure_after_r2SCAN": {"cell_angstrom": [10.5, 10.5, 29.0], "elements": "O O O O Si O O Si Si Si O O Si O O O O Si Si O O O O O Si Si O Si O O O O O Si Si Si O Si Si Si Si O O O O O O Si O O O O O O O O O O Si Si Si O O Si O O Si O O O Si O O O Hf O O Hf O O O Hf O O Hf O Hf Hf O O O O Hf Hf Hf O O O Hf Hf O O O O O O O Hf Hf Hf Hf O O Hf Hf O O O O Hf O O Hf Hf O Hf O Hf O O O Hf O O O O O O Hf O O O O O O O Ta O Sc Sc O O Sc O Sc O O O O Sc O O O O Ta Sc", "tags": "0100101111100111011011101001101010000000011100100110101000010000011011102121121212222122211211122112222222111111122211111211211212121212222212111111111111111111111111", "positions_angstrom": [[6.782, 2.084, 7.533], [9.549, 8.798, 10.474], [2.41, 1.189, 8.33], [6.141, 0.869, 5.293], [1.337, 6.75, 12.022], [6.708, 7.78, 6.561], [5.398, 7.257, 12.284], [10.508, 9.539, 11.59], [10.224, 5.251, 9.842], [6.472, 8.431, 12.012], [1.041, 5.794, 13.302], [4.824, 8.987, 5.414], [7.979, 6.825, 6.98], [5.267, 2.047, 11.987], [2.919, 7.075, 11.897], [0.943, 6.017, 10.615], [10.348, 5.186, 8.215], [2.355, 0.229, 9.781], [8.536, 7.646, 9.934], [9.706, 1.882, 7.935], [1.146, 0.049, 10.882], [7.518, 8.492, 13.222], [8.936, 6.123, 10.337], [5.014, 4.557, 7.73], [5.176, 0.695, 11.105], [10.426, 5.354, 6.599], [1.465, 5.712, 6.148], [9.515, 2.555, 11.103], [2.364, 9.231, 9.175], [2.702, 5.34, 8.425], [10.154, 3.699, 10.149], [10.083, 3.88, 6.043], [0.004, 2.51, 12.356], [9.359, 0.531, 8.77], [7.016, 2.098, 5.92], [4.957, 0.007, 6.021], [5.346, 5.989, 5.471], [6.513, 0.741, 8.39], [1.21, 9.049, 8.053], [5.143, 7.518, 6.081], [9.977, 2.309, 6.389], [5.748, 9.891, 11.811], [9.696, 10.36, 12.702], [8.017, 2.936, 11.467], [9.336, 6.486, 6.104], [7.905, 10.429, 8.408], [3.648, 0.578, 10.63], [2.366, 6.455, 7.298], [0.948, 1.643, 6.054], [5.127, 4.618, 16.556], [6.059, 1.113, 9.841], [7.331, 5.355, 7.169], [0.678, 8.222, 12.279], [8.602, 1.874, 5.58], [4.34, 4.166, 10.373], [1.222, 7.476, 7.844], [6.362, 3.542, 5.52], [3.753, 7.246, 6.944], [2.174, 0.802, 6.734], [3.99, 7.316, 13.105], [5.979, 4.816, 6.45], [10.334, 9.829, 8.329], [5.356, 10.391, 7.619], [4.13, 4.898, 9.046], [1.809, 9.721, 6.706], [3.803, 6.039, 14.129], [4.416, 3.485, 11.983], [3.577, 0.885, 5.914], [9.419, 1.118, 10.262], [5.507, 4.429, 12.647], [9.518, 0.535, 14.21], [8.545, 7.534, 8.299], [7.778, 5.514, 21.599], [9.465, 6.886, 19.794], [2.526, 6.633, 21.896], [9.686, 9.466, 19.631], [0.34, 4.939, 16.177], [9.528, 1.382, 21.897], [0.784, 9.745, 17.47], [7.776, 8.04, 21.407], [0.329, 7.177, 17.716], [4.276, 4.049, 22.996], [4.268, 2.793, 21.413], [6.026, 8.006, 23.359], [2.526, 1.384, 21.897], [5.83, 4.26, 19.217], [6.028, 6.632, 21.891], [4.276, 9.298, 22.994], [2.529, 5.199, 23.426], [9.728, 4.202, 18.905], [2.589, 1.598, 19.791], [0.773, 8.04, 21.41], [7.909, 8.197, 19.332], [2.478, 0.488, 17.921], [4.086, 3.162, 19.417], [6.03, 5.198, 23.42], [0.774, 2.79, 21.415], [6.215, 9.526, 15.984], [7.665, 8.324, 15.2], [6.027, 1.382, 21.896], [9.527, 2.754, 23.368], [2.524, 8.006, 23.365], [6.026, -0.054, 23.422], [2.528, -0.052, 23.424], [4.276, 0.267, 21.604], [7.776, 2.79, 21.412], [9.303, 9.737, 15.209], [1.888, 5.589, 15.074], [7.748, 2.97, 19.184], [6.255, 0.08, 17.776], [9.655, 0.376, 18.209], [7.619, 6.82, 17.778], [0.759, 1.728, 17.901], [0.776, 9.295, 22.995], [7.777, 9.294, 22.993], [9.527, -0.055, 23.424], [2.554, 7.036, 19.784], [6.134, 1.676, 19.6], [5.99, 6.783, 19.728], [0.827, 3.108, 19.361], [7.636, 4.304, 17.47], [7.777, 0.265, 21.606], [4.208, 8.272, 19.279], [9.501, 5.691, 17.408], [9.526, 8.003, 23.362], [0.865, 8.184, 19.342], [3.138, 0.854, 15.694], [7.778, 4.048, 22.992], [2.466, 4.227, 19.37], [9.526, 5.197, 23.422], [9.191, 7.133, 15.737], [0.777, 4.046, 22.999], [5.714, 1.777, 16.816], [6.026, 2.757, 23.364], [8.081, 9.564, 17.75], [0.777, 0.263, 21.604], [0.779, 5.512, 21.606], [2.525, 2.757, 23.369], [9.529, 6.631, 21.893], [4.268, 8.042, 21.41], [9.447, 1.721, 19.784], [4.276, 5.516, 21.605], [6.126, 6.994, 15.34], [6.073, 9.308, 19.382], [3.978, 8.649, 13.981], [8.094, 1.656, 17.62], [6.022, 5.719, 17.938], [8.205, 1.534, 14.344], [5.667, 5.161, 14.623], [7.057, 2.918, 13.122], [4.238, 9.783, 17.629], [7.476, 4.234, 14.575], [4.511, 8.378, 15.868], [3.488, 2.37, 17.696], [7.27, 2.78, 15.971], [2.936, 3.16, 12.387], [2.644, 3.619, 15.115], [4.62, 7.087, 17.62], [7.099, 8.029, 10.55], [1.425, 2.53, 13.634], [2.484, 9.499, 19.351], [5.444, 2.706, 14.581], [0.409, 1.208, 14.66], [2.057, 7.465, 15.666], [4.047, 2.429, 15.842], [0.317, 8.341, 16.034]]}, "run_times": ["melt and quench of 2 cells with the learned potential PET-MAD, 64 runs (166 atoms): 2,144 to 5,477 s each on 4 vCPUs (AMD EPYC, Intel Xeon).", "r²SCAN relaxation, 127 runs (166 atoms): 121 to 1,001 s each on 16 vCPUs (AMD EPYC, Intel Xeon).", "HSE06 single point, 4 runs (166 atoms): 422 to 528 s each on 16 vCPUs (AMD EPYC)."]}